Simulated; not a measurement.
{"formula": "LaMnCuP2", "space_group": "I-4m2", "property": "band gap", "method": {"name": "HSE06, without phonons or spin–orbit coupling", "program": "dft", "known_error": "In our tests HSE06 closed several narrow gaps, of up to 0.3 eV, and an optical one of 0.75 eV. A zero can also be false where the real crystal has a lower symmetry."}, "notes": ["The run keeps the crystal's symmetry, so it could miss a gap that needs orbitals or charges to order.", "The remaining notes are on the crystal's structure and ground state.", "r²SCAN can give a metal moments that are too large, or that the real one lacks, and can choose the wrong order."], "values": {"band_gap_eV": 0.0}, "structure": {"cell": {"a": 3.873, "c": 11.967}, "sites": [["La", "2a", 0, 0, 0], ["Mn", "2c", 0, 0.5, 0.25], ["Cu", "2d", 0, 0.5, 0.75], ["P", "4e", 0, 0, 0.3657]], "relaxed_in": "r²SCAN", "starting_structure": "a calculated one from the Alexandria database"}, "ground_state": {"method": "r²SCAN", "program": "dft", "energy_above_hull_meV_per_atom": 0, "band_gap_eV": 0.0, "magnetic_order": "antiferromagnetic"}, "run_times": {"this_property": ["HSE06 single point with band energies (10 atoms, 90 k-points, bands at 8 k-points, spin-polarised): 42 s on 16 vCPUs (AMD EPYC).", "HSE06 single point (10 atoms, 90 k-points, spin-polarised): 69 s on 16 vCPUs (Intel Xeon).", "Together these used 30 vCPU-minutes."]}}